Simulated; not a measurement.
{"formula": "KAs4O6(N3)", "space_group": "P6/mmm", "property": "surface energy and band edges", "of": {"face": "(0 0 0 1)", "termination": "half a plane of K, with 3 O at 1.62 Å beneath it as cut"}, "method": {"name": "r²SCAN on a slab, with HSE06 for the band edges that are marked so", "program": "dft", "known_error": "In our tests on ten faces, ionisation energies were on average 0.4 eV off in HSE06 and 0.8 in r²SCAN, and up to 1.1 and 1.7 too low (MgO), and seven faces' affinities 0.3 and 0.4 eV off on average, and up to 0.9 and 1.2; the surface energy is untested."}, "notes": ["The cut leaves half of one plane on each side, and a face that ends in a whole plane can have very different values.", "The cut breaks 25.3 K–O (3.08 Å) and 4.2 K–N (3.60 Å) bonds per nm², for the two new faces together.", "The slab is bare and stoichiometric. A learned potential (PET-OMat) chose its cut and starting positions, from which r²SCAN relaxed it, with its middle held. A reconstruction may have been missed.", "The remaining notes are on the crystal's structure and ground state.", "r²SCAN makes azides too stable beside N₂. So an azide can seem stable though the real one would release energy by giving off N₂.", "The gap in r²SCAN is typically 20 to 30% too narrow, by our tests."], "values": {"surface_energy_J_per_m2": 0.24, "ionisation_energy_eV": 4.94, "electron_affinity_eV": 1.58, "ionisation_energy_hse06_eV": 5.49, "electron_affinity_hse06_eV": 1.37, "gap_at_face_eV": 3.36, "tensile_surface_stress_averaged_over_directions_N_per_m": -0.5, "outer_atoms_move_out_from_slab_middle_A": {"K": -0.6}}, "structure": {"cell": {"a": 5.237, "c": 9.551}, "sites": [["K", "1a", 0, 0, 0], ["As", "4h", "1/3", "2/3", 0.2714], ["O", "6i", 0.5, 0, 0.1698], ["N", "1b", 0, 0, 0.5], ["N", "2e", 0, 0, 0.3767]], "relaxed_in": "r²SCAN", "starting_structure": "a measured one from the Crystallography Open Database", "slab": {"atoms": 84, "thickness_A": 28.7, "surface_cell": {"a": 5.24, "b": 9.07, "gamma": 90.0}}}, "ground_state": {"method": "r²SCAN", "program": "dft", "energy_above_hull_meV_per_atom": 99, "magnetic_order": "none"}, "run_times": {"this_property": ["The learned potential PET-OMat, first guess at the structure, which DFT may not use (14 atoms): 15 s on 4 vCPUs (AMD EPYC).", "The learned potential PET-OMat, screening and relaxations of candidate slabs, 3 runs (at most 128 atoms): from 3.0 min (1 face) to 16 min (12 faces) on 16 vCPUs (AMD EPYC), summing to 23 min.", "r²SCAN relaxation in a fixed cell, 6 runs (cell with vacuum): from 25 s (42 atoms, 8 k-points, 7 steps) to 65 s (98 atoms, 4 k-points, 5 steps) on 16 vCPUs, summing to 3.4 min.", "r²SCAN single point, 7 runs (cell with vacuum): from 9 s (42 atoms, 12 k-points) to 51 s (84 atoms, 12 k-points) on 16 vCPUs, summing to 2.7 min.", "r²SCAN single point, 5 runs: from 8 s (14 atoms, 72 k-points) to 33 s (56 atoms, 6 k-points, cell with vacuum) on 4 vCPUs (AMD EPYC), summing to 86 s.", "r²SCAN single point with band energies, 3 runs (cell with vacuum): from 43 s (70 atoms, 12 k-points, bands at 18 k-points) to 2.4 min (84 atoms, 12 k-points, bands at 18 k-points) on 16 vCPUs, summing to 4.1 min.", "r²SCAN single point with band energies, 2 runs (14 atoms, bands at 1 k-point): 6 s (48 k-points) and 8 s (32 k-points) on 4 vCPUs.", "HSE06 single point, 4 runs: from 6 s (14 atoms, 32 k-points) to 2.0 min (70 atoms, 4 k-points, cell with vacuum) on 16 vCPUs (AMD EPYC), summing to 4.3 min.", "Together these used 10 vCPU-hours.", "These runs were for 3 cuts of its faces together."]}}